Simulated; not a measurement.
{"formula": "CrSnS3", "space_group": "P2_1/m", "property": "Bader charges", "method": {"name": "r²SCAN+rVV10, with Bader's analysis of the density", "program": "our DFT code", "known_error": "In our tests on over 100 crystals, our DFT code's and VASP's mean charges of an element differed by 0.01 e in the median, and by about 0.3 e at most, in perchlorates, where our DFT code's match a calculation with all the electrons."}, "notes": ["Sites are numbered by element in the order of the structure's list, and are given only where an element's atoms differ by 0.05 e or more.", "A Bader charge is not an oxidation state: in a salt it's usually smaller, and in an alloy it also counts how the atoms share the space.", "Our own script averages the atoms' charges, and gives any maximum of the density on a bond between two like atoms of a non-metal or metalloid to those atoms.", "Electrons between the atoms, as in an electride, count as an atom's unless the density has a maximum there.", "The values leave out spin–orbit coupling.", "The remaining notes are on the crystal's structure and ground state.", "r²SCAN+rVV10 can give a metal moments that are too large, or that the real one lacks, and can choose the wrong order."], "caution": "The crystal's structure or ground state is in some doubt; see the notes after the results.", "values": {"mean_charges_e": {"Cr": 1.37, "Sn": 1.36, "S": -0.91}, "charges_of_unlike_sites_e": {"S1": -0.83, "S2": -0.85, "S3": -1.05}, "mean_basin_volumes_Å3": {"Cr": 10.0, "Sn": 17.4, "S": 24.8}}, "structure": {"cell": {"a": 6.424, "b": 3.635, "c": 8.727, "beta": 91.22}, "sites": [["Cr", "2e", 0.0759, 0.25, 0.1663], ["Sn", "2e", 0.4256, 0.25, 0.794], ["S", "2e", 0.0618, 0.25, 0.6862], ["S", "2e", 0.3759, 0.25, 0.338], ["S", "2e", 0.7718, 0.25, 0.9905]], "relaxed_in": "r²SCAN+rVV10", "starting_structure": "a calculated one from the Alexandria database"}, "ground_state": {"method": "r²SCAN+rVV10", "program": "our DFT code", "energy_above_hull_meV_per_atom": 76, "magnetic_order": "antiferromagnetic"}, "notes_on_the_results": {"notes": ["The remaining notes are on the crystal's structure and ground state.", "The ground state's bands, in r²SCAN+rVV10, touch or overlap only slightly, and that functional can close a real gap."]}, "run_times": {"this_property": ["Our DFT code, r²SCAN+rVV10 single point with Bader charges (20 atoms, 216 k-points, spin-polarised): 50 s on 16 vCPUs (Intel Xeon)."]}}